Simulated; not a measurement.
{"formula": "Zr9VO20", "space_group": "P1", "property": "refractive index and optical absorption", "method": {"name": "r²SCAN+U by independent particles, moved to HSE06's gap, without excitons, local fields, phonons or spin–orbit coupling", "program": "dft", "known_error": "We have no test on magnets, and in our tests on 54 other crystals with direct gaps over 1.2 eV, it missed the refractive index measured below the gap by 3% on average."}, "notes": ["But for a few atoms, the crystal's cell is nearly 5 copies of a smaller one. The smaller cell's bands and phonon branches are folded into this one's zone, so a gap may be direct, or a state or mode lie at Γ, only by that folding.", "The onsets share the error of HSE06's gap. In our tests on seven magnetic oxides of Ti or V, HSE06's gap was 0.9 to 2.2 eV wider than the measured one.", "The remaining notes are on the crystal's structure and ground state.", "r²SCAN+U can choose the wrong magnetic order, or give one to a crystal that really has none.", "A U can give moments to a compound with one d electron that really has none, as it does the metal SrVO₃, and VO₂, whose ions really pair."], "caution": "Some of these results are doubtful; see the notes after them.", "structure": {"cell": {"a": 6.427, "b": 6.939, "c": 8.3, "alpha": 80.92, "beta": 84.92, "gamma": 72.43}, "sites": [["Zr", "1a", 0, 0, 0], ["Zr", "1a", 0.0318, 0.4813, 0.9491], ["Zr", "1a", 0.2327, 0.2732, 0.5598], ["Zr", "1a", 0.3909, 0.594, 0.2152], ["Zr", "1a", 0.4432, 0.0791, 0.1481], ["Zr", "1a", 0.5786, 0.4105, 0.8057], ["Zr", "1a", 0.616, 0.8955, 0.7501], ["Zr", "1a", 0.7966, 0.1853, 0.4125], ["Zr", "1a", 0.8362, 0.6796, 0.3468], ["V", "1a", 0.1647, 0.7742, 0.6116], ["O", "1a", 0.0112, 0.8168, 0.8068], ["O", "1a", 0.0296, 0.6595, 0.1347], ["O", "1a", 0.1173, 0.0344, 0.4837], ["O", "1a", 0.1146, 0.2124, 0.1082], ["O", "1a", 0.1905, 0.6266, 0.431], ["O", "1a", 0.2198, 0.4663, 0.7364], ["O", "1a", 0.3006, 0.051, 0.7471], ["O", "1a", 0.3212, 0.8562, 0.054], ["O", "1a", 0.4003, 0.4161, 0.0213], ["O", "1a", 0.42, 0.2582, 0.34], ["O", "1a", 0.4631, 0.692, 0.6561], ["O", "1a", 0.5148, 0.8125, 0.3076], ["O", "1a", 0.596, 0.2236, 0.6202], ["O", "1a", 0.6412, 0.0562, 0.9395], ["O", "1a", 0.7165, 0.4556, 0.2483], ["O", "1a", 0.7084, 0.6231, 0.8981], ["O", "1a", 0.8078, 0.0145, 0.2203], ["O", "1a", 0.8095, 0.8597, 0.5361], ["O", "1a", 0.9042, 0.2719, 0.8514], ["O", "1a", 0.9103, 0.41, 0.5064]], "relaxed_in": "r²SCAN+U (U = 1 eV on V)", "starting_structure": "a calculated one from the Alexandria database"}, "values": {"refractive_index_at_long_wavelengths": 2.1, "electronic_permittivity": 4.42, "refractive_index_at_589_nm": 2.14, "refractive_index_at_589_nm_by_polarisation": {"at 34° from a": 2.08, "at 24° from c": 2.15, "at 57° from a": 2.2}, "birefringence_at_long_wavelengths": 0.107, "birefringence_at_589_nm": 0.115, "abbe_number": 39, "onset_of_direct_absorption_at_1_per_μm_eV": 4.14, "onset_above_band_gap_eV": 0.94, "onset_of_direct_absorption_at_10_per_μm_eV": 5.75, "direct_absorption_at_589_nm_per_μm": 0, "efficiency_of_an_ideal_solar_cell_0.5_μm_thick_by_direct_absorption_percent": 0.2}, "ground_state": {"method": "r²SCAN+U", "program": "dft", "energy_above_hull_meV_per_atom": 48, "magnetic_order": "ferromagnetic", "kind_of_order_is_decided_in_this_method": false}, "notes_on_the_results": {"notes": ["Every transition is moved up by 1.68 eV, which makes the least direct gap 3.23 eV, as in HSE06. The band gap in HSE06 is 3.19 eV, and without phonons nothing is absorbed between the two.", "The transition across r²SCAN+U's least direct gap, at Γ, is forbidden or nearly so: its Kane energy 2|p|²/m is under 0.01 eV. No transition at that point up to 3.0 eV higher has a mean Kane energy of 1 eV.", "Direct absorption that is under 1 per μm, but can still matter in a thick piece, begins at the least direct gap of 3.23 eV.", "Some polarisation reaches 1 per μm at 3.24 eV, but from 3.30 to 4.07 eV none does, and only at 4.46 eV do they all. The first polarisation lies at 3° from b and the last at 41° from b, 42° apart. In between, the strongest absorption falls back to 0.00 per μm, at 3.46 eV.", "Up to 10 eV, the mean ε₂, smoothed, has a peak of 0.56 at 4.9 eV.", "Sunlight (AM1.5G) offers 1.1 mA/cm² above the band gap of 3.19 eV, of which a film 500 nm thick on a mirror, with no reflection at its front, absorbs 0.1. With only the radiative loss of a perfect absorber with that gap, a film's efficiency would be 0.2%. That is as uncertain as the absorption near the edge.", "The shift exceeds the gap that it corrects, so the strength of the absorption near the edge is uncertain. Where that absorption is strong, the index is uncertain too, even at long wavelengths. In a magnet one shift for all transitions is crude, and those within an ion's own shell, which colour many such crystals, are missing.", "A weaker band lies below the main absorption, and the onset at 1 per μm may be either's.", "The remaining notes are on the crystal's structure and ground state.", "The magnetic order is undecided, since the lowest states are too close to rank with confidence."]}, "run_times": {"this_property": ["HSE06 single point with band energies (30 atoms, 24 k-points, bands at 1 k-point, spin-polarised): 2.1 min on 16 vCPUs (AMD EPYC).", "r²SCAN+U single point with independent-particle optics, 2 runs (30 atoms, 120 k-points, spin-polarised): 2.4 min (1 k-point for the optics, 91 empty bands) and 42 min (130 empty bands) on 16 vCPUs (AMD EPYC).", "Together these used 12 vCPU-hours."]}}